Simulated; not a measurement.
{"formula": "LuThPt2", "space_group": "Amm2", "property": "electric field gradients and quadrupole couplings", "method": {"name": "r²SCAN", "program": "dft", "known_error": "These runs use's own PAW data, which differ from the ground state's."}, "notes": ["The gradients are for atoms at rest. Vzz is the tensor's principal value of largest size. A coupling is the size of eQVzz/h, for the isotope's tabulated quadrupole moment Q (Stone, IAEA, INDC(NDS)-0833, 2021). A site's number counts its element's sites in the structure's order.", "Spin–orbit coupling is left out, which can move the gradients at and beside Lu, Th and Pt. In our tests it moved some heavy elements' by next to nothing, and Bi's in Bi₂Se₃ by over half."], "caution": "Some of these results are doubtful; see the notes after them.", "values": {"sites": {"Lu": {"Vzz_1e21_V_per_m2": -2.73, "asymmetry": 0.84, "isotope": "175Lu", "quadrupole_coupling_size_MHz": 231, "highest_NQR_line_MHz": 45.7}, "Th": {"Vzz_1e21_V_per_m2": -5.07, "asymmetry": 0.12, "isotope": "229Th", "quadrupole_coupling_size_MHz": 382, "highest_NQR_line_MHz": 114}, "Pt1": {"Vzz_1e21_V_per_m2": 26.5, "asymmetry": 0.79, "Vzz_axis": "along b"}, "Pt2": {"Vzz_1e21_V_per_m2": -22.8, "asymmetry": 0.28, "Vzz_axis": "along a"}}}, "structure": {"cell": {"a": 4.455, "b": 3.814, "c": 10.677}, "sites": [["Lu", "2a", 0, 0, 0], ["Th", "2b", 0.5, 0, 0.2758], ["Pt", "2a", 0, 0, 0.7293], ["Pt", "2b", 0.5, 0, 0.5462]], "relaxed_in": "r²SCAN", "starting_structure": "a guess, made by putting other elements into another crystal's structure, and relaxing or resizing it with learned potentials"}, "ground_state": {"method": "r²SCAN", "program": "dft", "energy_above_hull_meV_per_atom": 10, "magnetic_order": "none"}, "notes_on_the_results": {"notes": ["By Löwdin's projections in the DFT code, Pt1's d orbitals hold 8.90 electrons, and dxy + dx²−y² − (dxz + dyz)/2 − dz² is −0.02, with z along the axis of Vzz; Pt2's d orbitals hold 8.95 electrons, and dxy + dx²−y² − (dxz + dyz)/2 − dz² is −0.02, with z along the axis of Vzz. These counts move charge from anions to cations, so they compare only between sites with like neighbours, and to about 0.03 electron. A positive imbalance makes Vzz more positive, but uneven p orbitals, which aren't counted, often outweigh it.", "The gradient at Pt1 and Pt2 is what is left of large parts that cancel.", "At Lu and Th, a coarser mesh of k-points may change the gradient by up to a quarter, or by 0.04 × 10²¹ V/m² where it is small.", "We haven't compared a gradient at Th, Pt1 and Pt2 with measurement, so the known error doesn't cover it.", "Where the asymmetry is near 1, Vzz's sign and axis say little.", "The remaining notes are on the crystal's structure and ground state.", "The crystal lies 10 meV per atom above another structure of this formula, one from our own calculations in space group Pnma."]}, "run_times": {"this_property": ["r²SCAN single point with electric field gradients (4 atoms, 11,232 k-points): 87 s on 16 vCPUs (Intel Xeon).", "r²SCAN single point with electric field gradients on a coarser k-mesh as a check (4 atoms, 4,374 k-points): 99 s on 4 vCPUs (Intel Xeon).", "r²SCAN single point (4 atoms, 2,352 k-points): 44 s on 4 vCPUs (AMD EPYC).", "Together these used 33 vCPU-minutes."]}}